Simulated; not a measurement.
{"formula": "Cr3Si", "space_group": "Pm-3n", "property": "the elastic constants, and the bulk, shear and Young's moduli", "method": {"name": "small strains, starting from the crystal as relaxed in vdW-DF-cx", "program": "VASP 6.6.1", "run_in": "vdW-DF-cx", "as_run": ["VASP strained the relaxed crystal, in vdW-DF-cx."], "in_general": "The cell is strained slightly along each independent direction, its atoms are relaxed, and the elastic constants are read from the stresses, in the ground state's own method and magnetic order. The moduli are Hill's means for a dense polycrystal at 0 K. They say how a perfect crystal gives at first, and nothing of when it yields or breaks. Our DFT code, VASP or ABINIT gives the forces and stresses, and our own scripts fit the constants to them. Outside our DFT code they also relax the atoms, and they correct VASP's stress for its cutoff."}, "notes": ["VASP strained the relaxed crystal, in vdW-DF-cx."], "structure": {"cell": {"a": 4.475}, "sites": [["Cr", "6c", 0.25, 0, 0.5], ["Si", "2a", 0, 0, 0]], "relaxed_in": "vdW-DF-cx", "starting_structure": "a measured one from the Crystallography Open Database"}, "values": {"bulk_modulus_in_GPa": 263, "shear_modulus_in_GPa": 163, "Young's_modulus_in_GPa": 405}, "notes_on_the_results": {"notes": ["Elastic constants in GPa (atoms relaxed under strains of about 2%): C₁₁ = 512, C₁₂ = 139, C₄₄ = 149.", "A polycrystal, by Hill's mean: bulk modulus 263 GPa, shear modulus 163 GPa, Young's modulus 405 GPa, Poisson's ratio 0.24."]}, "run_times": {"this_calculation": ["The learned potential PET-OMat, finite-difference Hessian to precondition DFT's relaxation, 2 runs (8 atoms): 10 s each on 4 vCPUs (AMD EPYC).", "VASP, vdW-DF-cx relaxation in a fixed cell for the elastic constants, 2 runs (8 atoms, 15×15×15 k-mesh, 3 steps): 17 to 20 min each on 16 vCPUs (AMD EPYC).", "Together these used 9.7 vCPU-hours."]}}